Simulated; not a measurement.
{"formula": "Zr4Zn2C", "space_group": "Fd-3m", "property": "electric field gradients and quadrupole couplings", "method": {"name": "r²SCAN", "program": "dft", "known_error": "In our tests on 74 crystals, none a known magnet or with a U, 83 quadrupole couplings lay typically 10% from the measured ones, but small ones can be far off, and in four salts with nearly degenerate d orbitals Fe's Mössbauer splittings were mostly 1.6 to 3 times too large."}, "notes": ["The gradients are for atoms at rest. Vzz is the tensor's principal value of largest size. A coupling is the size of eQVzz/h, for the isotope's tabulated quadrupole moment Q (Stone, IAEA, INDC(NDS)-0833, 2021). A site's number counts its element's sites in the structure's order.", "The gradients are those of the magnetic state, whose order, uneven filling of the orbitals or slight distortion can give a site a gradient or an asymmetry that the structure's symmetry forbids. Where it makes a site's atoms differ, the largest is given. An NQR line leaves out the hyperfine field of that order, which would split it."], "caution": "Some of these results are doubtful; see the notes after them.", "structure": {"origin_choice": 2, "cell": {"a": 12.552}, "sites": [["Zr", "16c", 0, 0, 0], ["Zr", "48f", 0.4421, 0.125, 0.125], ["Zn", "32e", 0.212, 0.212, 0.212], ["C", "16d", 0.5, 0.5, 0.5]], "relaxed_in": "r²SCAN", "starting_structure": "a calculated one from the Alexandria database"}, "values": {"sites": {"Zr1": {"Vzz_1e21_V_per_m2": 3.57, "asymmetry": 0.0, "isotope": "91Zr", "quadrupole_coupling_size_MHz": 15.2, "highest_NQR_line_MHz": 4.55}, "Zr2": {"Vzz_1e21_V_per_m2": -14.9, "asymmetry": 0.36, "isotope": "91Zr", "quadrupole_coupling_size_MHz": 63.3, "highest_NQR_line_MHz": 18.5}, "Zn": {"Vzz_1e21_V_per_m2": 3.61, "asymmetry": 0.0, "Vzz_axis": "along ⟨111⟩", "isotope": "67Zn", "quadrupole_coupling_size_MHz": 10.6, "highest_NQR_line_MHz": 3.19}, "C": {"Vzz_1e21_V_per_m2": -0.04, "asymmetry": 0.0}}}, "ground_state": {"method": "r²SCAN", "program": "dft", "energy_above_hull_meV_per_atom": 50, "magnetic_order": "ferromagnetic", "kind_of_order_is_decided_in_this_method": false}, "notes_on_the_results": {"notes": ["Among the atoms of Zn, Vzz lies along 4 different directions.", "At Zr1, Zr2 and C, a coarser mesh of k-points may change the gradient by up to a quarter, or by 0.04 × 10²¹ V/m² where it is small.", "The remaining notes are on the crystal's structure and ground state.", "The magnetic order is undecided, since a rougher run with opposed spins, which are slight within the atomic spheres, ended near or below parallel spins and wasn't followed up. DFT often gives a metal weak moments that the real one lacks, so this one's may not be real."]}, "run_times": {"this_property": ["r²SCAN single point with electric field gradients, 2 runs (28 atoms, spin-polarised): 31 s (5×5×5 k-mesh) and 41 s (6×6×6 k-mesh) on 16 vCPUs (Intel Xeon)."]}}